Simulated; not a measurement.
{"formula": "CaAc2NpO6", "space_group": "P2_1/c", "property": "magnetic ground state among collinear orders", "method": {"name": "r²SCAN+U (U = 1 eV on Np)", "program": "dft", "known_error": "Our tests don't give its error for the magnetic order of a compound of Np or Pu, and it can choose the wrong order, or give one to a crystal that really has none."}, "notes": ["The moments are spins alone, and a site's is that within a sphere whose radius is about 0.4 of its atom's shortest bond.", "The values with spin–orbit coupling rest on a further run, with no atom moved and the spins started along c. All the others leave it out. A small change in an actinide's spin doesn't show that the coupling matters little.", "The moments on neptunium are the spins alone, without the orbital moment, which opposes the spin and is usually as large or larger. The real moments on neptunium, and their order, may be quite different, or they may vanish.", "With spin–orbit coupling a gap in r²SCAN+U is usually too narrow, so it needn't be nearer the real one than the gap without."], "caution": "Some of these results are doubtful; see the notes after them.", "values": {"magnetic_order": "ferromagnetic", "kind_of_order_is_decided_in_this_method": false, "net_moment_μB_per_formula_unit": 3.0, "magnetisation_T": 0.21, "site_moments_μB": {"Np": 2.6}, "with_spin_orbit": {"sizes_of_spin_moments_μB": {"Np": 2.46}, "net_spin_moment_μB_per_formula_unit": 2.87}, "without_it_on_the_same_k_points": {"sizes_of_spin_moments_μB": {"Np": 2.6}, "net_spin_moment_μB_per_formula_unit": 3.0}, "list_of_orders": [{"order": "parallel spins", "energy_meV_per_magnetic_atom": 0}, {"order": "spins opposed in all of the Np–Np pairs at 6.05 Å, none at 6.14 Å and none at 6.23 Å", "energy_meV_per_magnetic_atom": 0.0}, {"order": "spins opposed in all of the Np–Np pairs at 6.05 Å, all at 6.14 Å and none at 6.23 Å", "energy_meV_per_magnetic_atom": 0.0}, {"order": "spins opposed in all of the Np–Np pairs at 6.05 Å, half at 6.14 Å and none at 6.23 Å", "energy_meV_per_magnetic_atom": 0.1}]}, "structure": {"cell": {"a": 6.05, "b": 6.23, "c": 10.571, "beta": 124.45}, "sites": [["Ca", "2a", 0, 0, 0], ["Ac", "4e", 0.2319, 0.05, 0.7474], ["Np", "2d", 0.5, 0, 0.5], ["O", "4e", 0.1416, 0.191, 0.4398], ["O", "4e", 0.237, 0.7064, 0.4296], ["O", "4e", 0.3786, 0.0543, 0.2567]], "relaxed_in": "r²SCAN+U (U = 1 eV on Np)", "starting_structure": "a calculated one from the Alexandria database"}, "ground_state": {"method": "r²SCAN+U", "program": "dft", "energy_above_hull_meV_per_atom": 31}, "notes_on_the_results": {"notes": ["By their coarse meshes of k-points, the list's energies can be several meV off.", "The lowest orders that were compared lie within 1 meV per magnetic atom of each other, so in this method the crystal would order only below about 10 K, if at all, unless other pairs of spins couple more strongly.", "The magnetic order is undecided, since the lowest states are too close to rank with confidence. One of them has opposed spins and no net moment, and the values are for another.", "This is the lowest state found from nine collinear starts. The list's distances and energies, per Np, are from rougher runs with fewer k-points, on the structure relaxed from parallel spins. With the full k-points, and relaxed only where that promised a gain, the best other state lies within 0.1 meV per Np of it. The gap depends on the order: in r²SCAN+U and on the same k-points, another state, with opposed spins and no net moment, has a gap that is 0.10 eV wider. The list leaves out further states, from +0.1 up.", "The electrons with a U may settle in several states, and this is the lowest that a search found in this cell."]}}